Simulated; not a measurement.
{"formula": "Ba3Sr5", "space_group": "Cmmm", "property": "magnetic moments under pressure", "method": {"name": "r²SCAN, from cells of slightly less and more volume with the shape and atoms relaxed, at 0 K", "program": "dft", "known_error": "In our tests of r²SCAN on three strongly magnetic metals, the net moment's fall with pressure was within 12% of the measured one in two of them, but three times too small in YFe₂, and in 29 crystals whose d ln m/d ln V was 1 or more, another meta-GGA found no magnetic order in half, and typically differed by a factor of two in the rest."}, "caution": "Some of these results are doubtful; see the notes after them.", "structure": {"cell": {"a": 10.011, "b": 13.828, "c": 6.871}, "sites": [["Ba", "2a", 0, 0, 0], ["Ba", "4j", 0, 0.2527, 0.5], ["Sr", "2b", 0.5, 0, 0], ["Sr", "4e", 0.25, 0.25, 0], ["Sr", "4h", 0.2478, 0, 0.5]], "relaxed_in": "r²SCAN", "starting_structure": "a calculated one from the Alexandria database"}, "values": {"hydrostatic_bulk_modulus_GPa": 10.3}, "ground_state": {"method": "r²SCAN", "program": "dft", "energy_above_hull_meV_per_atom": 20, "magnetic_order": "antiferromagnetic"}, "notes_on_the_results": {"notes": ["With 2% less and more volume (steps of 0.02 in ln V), and the shape and atoms relaxed, in the same magnetic order, the pressure changes by +0.21 and −0.20 GPa, which is a bulk modulus of 10.3 GPa. Each 1% of volume changes a by 0.39%, b by 0.31% and c by 0.30%.", "The integral of the spin density's size, which is 0.46 μB per atom, changes by −1.51% when squeezed and by +1.32% when stretched, so d ln m/d ln V is 0.71.", "Its elastic constants didn't settle whether the structure is mechanically stable, and these results are for it with its symmetry kept.", "The remaining notes are on the crystal's structure and ground state.", "Only some starts reach its moments, and DFT often gives such a metal moments that the real one lacks, so this one's may not be real."]}, "run_times": {"this_property": ["r²SCAN relaxation in a fixed cell, 8 runs (16 atoms, 96 k-points, spin-polarised): from 55 s (1 step) to 1.8 min (3 steps) on 16 vCPUs, summing to 10 min."]}}